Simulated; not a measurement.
{"formula": "Mg2Pd4Zn3", "space_group": "C2/m", "property": "electric field gradients and quadrupole couplings", "method": {"name": "r²SCAN", "program": "our DFT code", "known_error": "In our tests on 74 crystals, 83 quadrupole couplings of various elements lay typically 10% from the measured ones, and within 25% four times in five, though small ones can be far off."}, "notes": ["The gradients are for atoms at rest. Vzz is the tensor's principal value of largest size. A coupling is the size of eQVzz/h, for the isotope's tabulated quadrupole moment Q (Stone, IAEA, INDC(NDS)-0833, 2021). A site's number counts its element's sites in the structure's order."], "caution": "Some of these results are doubtful; see the notes after them.", "values": {"sites": {"Mg": {"Vzz_1e21_V_per_m2": 0.84, "asymmetry": 0.09, "isotope": "25Mg", "quadrupole_coupling_size_MHz": 4.06, "highest_NQR_line_MHz": 1.22}, "Pd1": {"Vzz_1e21_V_per_m2": -4.48, "asymmetry": 0.24, "isotope": "105Pd", "quadrupole_coupling_size_MHz": 71.4, "highest_NQR_line_MHz": 21.2}, "Pd2": {"Vzz_1e21_V_per_m2": 3.9, "asymmetry": 0.25, "isotope": "105Pd", "quadrupole_coupling_size_MHz": 62.2, "highest_NQR_line_MHz": 18.4}, "Zn1": {"Vzz_1e21_V_per_m2": -1.48, "asymmetry": 0.21, "Vzz_axis": "at 52° to its shortest bond (to Pd)", "isotope": "67Zn", "quadrupole_coupling_size_MHz": 4.38, "highest_NQR_line_MHz": 1.3}, "Zn2": {"Vzz_1e21_V_per_m2": -1.66, "asymmetry": 0.54, "Vzz_axis": "towards a neighbouring Zn", "isotope": "67Zn", "quadrupole_coupling_size_MHz": 4.91, "highest_NQR_line_MHz": 1.4}}}, "structure": {"cell": {"a": 7.863, "b": 4.157, "c": 8.169, "beta": 97.13}, "sites": [["Mg", "4i", 0.324, 0, 0.7801], ["Pd", "4i", 0.0158, 0, 0.3311], ["Pd", "4i", 0.3372, 0, 0.1091], ["Zn", "2a", 0, 0, 0], ["Zn", "4i", 0.3443, 0, 0.4369]], "relaxed_in": "r²SCAN", "starting_structure": "a calculated one from the Alexandria database"}, "ground_state": {"method": "r²SCAN", "program": "our DFT code", "energy_above_hull_meV_per_atom": 36, "magnetic_order": "none"}, "notes_on_the_results": {"notes": ["The gradient at Pd1 and Pd2 is what is left of large parts that cancel. In our repeats of gradients over 0.3 × 10²¹ V/m² that passed our other checks, our DFT code's and VASP's sizes differed by over a quarter at 3 of 36 sites of Pd and 12 of 55 of Pt.", "At Mg, Pd1 and Pd2, a coarser mesh of k-points may change the gradient by up to a quarter, or by 0.04 × 10²¹ V/m² where it is small."]}, "run_times": {"this_property": ["Our DFT code, r²SCAN single point with electric field gradients, 2 runs (9 atoms): 21 s (1,440 k-points) and 39 s (3,072 k-points) on 16 vCPUs (AMD EPYC)."]}}